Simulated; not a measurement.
{"formula": "Sr2Rh4BiSb3", "space_group": "P-4m2", "property": "Mössbauer parameters", "of": {"nucleus": "121Sb"}, "method": {"name": "r²SCAN", "program": "dft", "known_error": "In our tests its isomer shifts missed 16 measured ones by 0.5 mm/s on average, and its quadrupole couplings missed 83 measured ones of various elements, three of them Sb's, by 10% in the median."}, "notes": ["The parameters are for atoms at rest. Velocities are for the γ ray of 37.13 keV. The coupling is eQVzz, for the ground level's tabulated quadrupole moment Q of −543 mb (Stone, IAEA, INDC(NDS)-0833, 2021). A site's number counts its element's sites in the structure's order.", "The hyperfine field rests on the calculated magnetic order, leaves out its orbital and dipolar parts, and isn't given as a value. At Sb in Pd₂MnSb it was 15% too large (Phys. Rev. C 13, OSTI 7362589).", "The isomer shift is against InSb, from the density at the nucleus by a straight line that is fitted to the measured shifts of 16 sites. In our tests that line put InSb itself at +0.47 mm/s, and not at zero. How well it ranks similar crystals hasn't been tested.", "Spin–orbit coupling is left out, which can move the gradients at and beside Bi and Sb. In our tests it moved some heavy elements' by next to nothing, and Bi's in Bi₂Se₃ by over half.", "The gradients are those of the magnetic state, whose order, uneven filling of the orbitals or slight distortion can give a site a gradient or an asymmetry that the structure's symmetry forbids."], "caution": "The crystal's structure or ground state is in some doubt; see the notes after the results.", "values": {"sites": {"Sb1": {"isomer_shift_mm_per_s": 0.79, "quadrupole_coupling_mm_per_s": 6.89, "Vzz_1e21_V_per_m2": -15.7, "asymmetry": 0, "Vzz_axis": "along c", "contact_hyperfine_field_T": null}, "Sb2": {"isomer_shift_mm_per_s": 1.79, "quadrupole_coupling_mm_per_s": 2.08, "Vzz_1e21_V_per_m2": -4.75, "asymmetry": 0.06, "Vzz_axis": "along c (towards a neighbouring Rh)", "contact_hyperfine_field_T": null}}, "mean_isomer_shift_mm_per_s": 1.45}, "structure": {"cell": {"a": 4.611, "c": 10.637}, "sites": [["Sr", "2g", 0, 0.5, 0.2451], ["Rh", "1a", 0, 0, 0], ["Rh", "1b", 0.5, 0.5, 0], ["Rh", "2g", 0, 0.5, 0.6306], ["Bi", "1c", 0.5, 0.5, 0.5], ["Sb", "1d", 0, 0, 0.5], ["Sb", "2g", 0, 0.5, 0.8755]], "relaxed_in": "r²SCAN", "starting_structure": "a calculated one from the Alexandria database"}, "ground_state": {"method": "r²SCAN", "program": "dft", "energy_above_hull_meV_per_atom": 28, "magnetic_order": "antiferromagnetic", "kind_of_order_is_decided_in_this_method": false}, "notes_on_the_results": {"notes": ["At Sb1 the calculation gives a contact hyperfine field of zero.", "At Sb2 the calculation gives a contact hyperfine field of size 5.1 T.", "By Löwdin's projections, Sb1's valence shell holds 1.54 s and 3.34 p electrons, of which the p orbital along the axis of Vzz holds 1.25 electrons, and the two across it 1.04 each on average; Sb2's valence shell holds 1.47 s and 3.40 p electrons, of which the p orbital along the axis of Vzz holds 1.14 electrons, and the two across it 1.13 each on average. These counts move charge from anions to cations, so they compare only between sites with like neighbours, and to about 0.03 electron. In our tests such counts followed large changes of a gradient, but not always those of about 10%. In a few test crystals an s electron was worth about −19 mm/s of shift, and a p electron +1.", "The remaining notes are on the crystal's structure and ground state.", "The magnetic order is undecided, since the lowest states are too close to rank with confidence. DFT often gives a metal weak moments that the real one lacks, so this one's may not be real.", "The ground state leaves out spin–orbit coupling, which is strong on Rh, and can change or remove the moments, and with them the order and any gap."]}, "run_times": {"this_property": ["r²SCAN single point with electric field gradients, 2 runs (20 atoms, spin-polarised): 76 s (256 k-points) and 2.0 min (392 k-points) on 16 vCPUs (AMD EPYC).", "r²SCAN single point (20 atoms, 256 k-points, spin-polarised): 90 s on 16 vCPUs (AMD EPYC).", "Together these used 77 vCPU-minutes."]}}